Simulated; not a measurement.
{"formula": "Ga4SnSe7", "space_group": "Pc", "property": "relaxed structure and ground state", "method": {"name": "PBEsol", "program": "dft", "in_general": "The crystal is relaxed with density functional theory in a plane-wave PAW code, using PBEsol, a GGA functional, with spin. DFT starts from a learned potential's guess (PET-MAD or PET-OMat) where that lies near the starting structure, and from the starting structure too where the guess goes far. A few collinear magnetic orders are tried wherever a moment survives, and the relaxation keeps the starting symmetry unless such an order lowers it. All this is at 0 K, for perfectly ordered crystals, without zero-point energy, spin–orbit coupling, a Hubbard U or long-range dispersion forces."}, "structure": {"cell": {"a": 7.565, "b": 6.665, "c": 13.027, "beta": 106.93}, "sites": [["Ga", "2a", 0, 0.0625, 0], ["Ga", "2a", 0.2511, 0.4239, 0.5059], ["Ga", "2a", 0.3728, 0.2463, 0.241], ["Ga", "2a", 0.5028, 0.0719, 0.0021], ["Sn", "2a", 0.8411, 0.3661, 0.1935], ["Se", "2a", 0.0906, 0.0567, 0.1945], ["Se", "2a", 0.2098, 0.2436, 0.9199], ["Se", "2a", 0.3897, 0.4139, 0.6936], ["Se", "2a", 0.4912, 0.2701, 0.4376], ["Se", "2a", 0.6098, 0.0459, 0.1964], ["Se", "2a", 0.7288, 0.2724, 0.9541], ["Se", "2a", 0.952, 0.2759, 0.4343]], "relaxed_in": "PBEsol", "starting_structure": "a measured one from the Crystallography Open Database", "before_relaxation": {"space_group": "Pc", "cell": {"a": 7.577, "b": 6.666, "c": 13.023, "beta": 106.68}, "sites": [["Ga", "2a", 0, 0.0616, 0], ["Ga", "2a", 0.2491, 0.4235, 0.5075], ["Ga", "2a", 0.3723, 0.2482, 0.2421], ["Ga", "2a", 0.5039, 0.0732, 0.0023], ["Sn", "2a", 0.8464, 0.3718, 0.1912], ["Se", "2a", 0.09, 0.0601, 0.1941], ["Se", "2a", 0.2121, 0.2449, 0.9241], ["Se", "2a", 0.3688, 0.412, 0.6948], ["Se", "2a", 0.4854, 0.2689, 0.439], ["Se", "2a", 0.6092, 0.056, 0.1958], ["Se", "2a", 0.7288, 0.2666, 0.9505], ["Se", "2a", 0.9546, 0.2755, 0.4351]]}}, "values": {"volume_Å3_per_atom": 26.18, "density_g_per_cm3": 5.02, "formation_energy_eV_per_atom": -0.546, "band_gap_eV": 1.66, "least_direct_gap_eV": 1.72, "magnetic_order": "none"}, "measured": ["Measured at an unlisted temperature: a = 7.577 Å, b = 6.666 Å, c = 13.023 Å and β = 106.68° (Luo et al., Chemistry of Materials, 2014; COD 4001921). The relaxed volume is 0.3% smaller. In the measured cell, the relaxed fractional coordinates put every atom within 0.16 Å of its measured place."], "notes_on_the_results": {"notes": ["Relaxed Ga₄SnSe₇: space group Pc, 24 atoms in the primitive cell, 26.18 Å³ per atom, 5.02 g/cm³", "Neighbours: Ga1, Ga2, Ga3 and Ga4 have 4 Se at 2.36 to 2.47 Å [GaSe₄ tetrahedron, angles 100 to 123°]. Sn has 4 Se at 2.77 to 3.06 Å [SnSe₄, all to one side, with angles of 80, 81, 82 and 157°]. Se1, Se5, Se6 and Se7 have 2 Ga at 2.39 to 2.44 Å (99 to 103° apart) and 1 Sn at 2.77 to 3.06 Å. Se2 and Se4 have 3 Ga at 2.42 to 2.47 Å. Se3 has 2 Ga at 2.36 and 2.37 Å (102° apart). The shortest Ga–Sn distance is 3.59 Å and Ga–Ga 3.66 Å.", "Formation energy: −0.546 eV per atom, from α-Ga (space group Cmce), white Sn (space group I4_1/amd; PBEsol puts this form 26 meV per atom lower than grey Sn) and trigonal Se (space group P3_121).", "Magnetism: no moments survive from a start with parallel spins.", "Band gap (PBEsol): 1.66 eV, indirect, from the zone-boundary point k = (0.5, 0, 0) to Γ. The least direct gap is 1.72 eV, at Γ. Here k is in the reciprocal axes of the conventional cell."]}, "run_times": {"this_calculation": ["The learned potential PET-MAD, first guess at the structure, which DFT may not use (24 atoms): 11 s on 4 vCPUs (AMD EPYC).", "PBEsol single point (24 atoms, 18 k-points, spin-polarised): 38 s on 4 vCPUs (AMD EPYC).", "PBEsol single point (24 atoms, 72 k-points): 19 s on 16 vCPUs (AMD EPYC).", "PBEsol relaxation (24 atoms, 18 k-points, 7 steps): 21 s on 16 vCPUs (AMD EPYC).", "PBEsol single point with band energies (24 atoms, 18 k-points, bands at 56 k-points): 1.7 min on 16 vCPUs (Intel Xeon).", "PBEsol single point with band energies (24 atoms, 18 k-points, bands at 10 k-points): 28 s on 4 vCPUs (AMD EPYC).", "Together these used 43 vCPU-minutes."]}}